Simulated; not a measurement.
{"formula": "BaSr4Co2N4", "space_group": "P4/ncc", "property": "band gap", "method": {"name": "HSE06, without phonons or spin–orbit coupling", "program": "dft", "known_error": "In our tests on 44 magnetic insulators of 3d metals, HSE06 missed the measured gap, mostly an edge of absorption, by 0.7 eV on average, and was usually too wide."}, "notes": ["HSE06's band edges were sought on its k-mesh, at points where the ground state's bands lie at or near their edges, and where its own levels pointed to a narrower gap. So a place that symmetry doesn't fix is usually taken from those bands, and is only rough.", "HSE06 can open a false gap in a magnetic chalcogenide, pnictide or intermetallic compound of V, Cr, Fe, Co or Ni that is really a metal, or make a real gap far too wide: in one of our tests three times the measured one.", "Coordinates of k are in the reciprocal axes of the conventional cell.", "The remaining notes are on the crystal's structure and ground state.", "r²SCAN can choose the wrong magnetic order, or give one to a crystal that really has none."], "values": {"band_gap_eV": 1.18, "gap_type": "indirect", "valence_top_at": "M", "conduction_bottom_at": "near k = (0, 0, 0.17)", "least_direct_gap_eV": 1.38, "least_direct_gap_at": "near k = (0, 0, 0.22)"}, "structure": {"origin_choice": 2, "cell": {"a": 8.799, "c": 12.404}, "sites": [["Ba", "4c", 0.25, 0.25, 0.1573], ["Sr", "16g", 0.0802, 0.6314, 0.0984], ["Co", "8f", 0.0919, 0.9081, 0.25], ["N", "16g", 0.0576, 0.6354, 0.8887]], "relaxed_in": "r²SCAN", "starting_structure": "a guess, made by putting other elements into another crystal's structure, and relaxing or resizing it with learned potentials"}, "ground_state": {"method": "r²SCAN", "program": "dft", "energy_above_hull_meV_per_atom": 0, "band_gap_eV": 0.46, "magnetic_order": "antiferromagnetic"}, "run_times": {"this_property": ["HSE06 single point with band energies (44 atoms, 8 k-points, bands at 5 k-points, spin-polarised): 4.8 min on 32 vCPUs (Intel Xeon)."]}}